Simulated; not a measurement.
{"formula": "LiH2SI", "space_group": "Pmma", "property": "band gap", "method": {"name": "HSE06, without phonons or spin–orbit coupling, but for the values that name the coupling", "program": "dft", "known_error": "In our tests on crystals other than halides to which it gave 4 to 6 eV, HSE06 missed 14 measured band gaps by 0.4 eV on average, nearly always too narrow, and 28 edges of absorption by as much, either way."}, "notes": ["HSE06's band edges were sought on its k-mesh, at points where the ground state's bands lie at or near their edges, and where its own levels pointed to a narrower gap. So a place that symmetry doesn't fix is usually taken from those bands, and is only rough.", "The change that spin–orbit coupling makes to the gap is from HSE06 made self-consistent with it.", "Coordinates of k are in the reciprocal axes of the conventional cell."], "values": {"band_gap_eV": 4.7, "gap_type": "indirect", "valence_top_at": "Γ", "conduction_bottom_at": "zone-boundary point k = (0, 0.5, 0.5)", "least_direct_gap_eV": 4.97, "least_direct_gap_at": "near k = (0.21, 0.5, 0.5)", "band_gap_with_spin_orbit_eV": 4.49, "least_direct_gap_with_spin_orbit_eV": 4.65}, "structure": {"cell": {"a": 7.11, "b": 4.274, "c": 6.415}, "sites": [["Li", "2a", 0, 0, 0], ["H", "4k", 0.25, 0.2282, 0.4374], ["S", "2e", 0.25, 0, 0.2907], ["I", "2f", 0.25, 0.5, 0.8215]], "relaxed_in": "r²SCAN+rVV10", "starting_structure": "a calculated one, made by putting other elements into a structure from the Materials Project or the Crystallography Open Database and relaxing it with the learned potential PET-OMat"}, "ground_state": {"method": "r²SCAN+rVV10", "program": "dft", "energy_above_hull_meV_per_atom": 7, "band_gap_eV": 4.04, "band_gap_with_spin_orbit_eV": 3.83, "magnetic_order": "none"}, "run_times": {"this_property": ["HSE06 single point with band energies, 2 runs (10 atoms): 7 s (24 k-points, bands at 3 k-points) and 13 s (45 k-points, bands at 10 k-points) on 16 vCPUs (Intel Xeon).", "HSE06+SOC single point with band energies (10 atoms, 24 k-points, bands at 3 k-points): 55 s on 16 vCPUs (Intel Xeon).", "Together these used 20 vCPU-minutes."]}}